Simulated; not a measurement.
{"formula": "C10H8Br2N2Pb", "space_group": "C2/c", "property": "spin–orbit splittings at the band edges", "method": {"name": "r²SCAN with spin–orbit coupling", "program": "dft", "known_error": "In our tests on 11 semiconductors with no atom heavier than tellurium, r²SCAN's split-off energies were typically 5% under the measured ones (in Carrier and Wei, arXiv:cond-mat/0403409), while its gaps are usually too narrow, and its spin splittings have had only one test against measurement (Sakano et al., arXiv:1205.3005)."}, "notes": ["The bands, and so the gap, were made self-consistent with spin–orbit coupling, with no atom moved.", "The crystal has an inversion, which with time reversal keeps every level twofold, so no band's spins are split.", "Coordinates of k are in the reciprocal axes of the conventional cell.", "The remaining notes are on the crystal's structure and ground state.", "Without spin–orbit coupling, the gap in r²SCAN+rVV10 of a halide of Tl or Pb is typically about 10% too narrow."], "values": {"r²SCAN_gap_without_the_coupling_eV": 2.03, "r²SCAN_gap_with_the_coupling_eV": 1.96, "valence_top_at": "zone-boundary point k = (1, 0, 0)", "conduction_bottom_at": "zone-boundary point k = (1, 0, 0)", "valence_spin_splitting_meV": 0, "valence_spin_splitting_coefficient_α_eV_Å": 0, "conduction_spin_splitting_meV": 0, "conduction_spin_splitting_coefficient_α_eV_Å": 0}, "structure": {"cell": {"a": 15.576, "b": 9.808, "c": 8.154, "beta": 102.27}, "sites": [["N", "8f", 0.0681, 0.2231, 0.3841], ["H", "8f", 0.0563, 0.1177, 0.8389], ["H", "8f", 0.157, 0.3313, 0.5589], ["H", "8f", 0.184, 0.1051, 0.072], ["H", "8f", 0.2369, 0.1242, 0.6902], ["Pb", "4e", 0, 0.4383, 0.25], ["C", "8f", 0.0385, 0.1012, 0.3209], ["C", "8f", 0.0795, 0.0189, 0.8883], ["C", "8f", 0.137, 0.2296, 0.5133], ["C", "8f", 0.1517, 0.0119, 0.0207], ["C", "8f", 0.1812, 0.1146, 0.5854], ["Br", "8f", 0.1268, 0.3884, 0.0238]], "relaxed_in": "r²SCAN+rVV10", "starting_structure": "a measured one from the Crystallography Open Database"}, "ground_state": {"method": "r²SCAN+rVV10", "program": "dft", "energy_above_hull_meV_per_atom": 187, "magnetic_order": "none"}, "notes_on_the_results": {"notes": ["Without the coupling, neither edge is a threefold level that lies clear of the other bands, so no split-off energy is given."]}, "run_times": {"this_property": ["r²SCAN single point, 2 runs (46 atoms): 9 s (18 k-points) and 15 s (64 k-points) on 16 vCPUs (AMD EPYC).", "r²SCAN single point with band energies, 3 runs (46 atoms, 18 k-points): from 10 s (bands at 17 k-points) to 21 s (bands at 68 k-points) on 16 vCPUs (AMD EPYC), summing to 43 s.", "r²SCAN+SOC single point with band energies (46 atoms, 18 k-points, with a search for the band edges over many further k-points): 25 s on 16 vCPUs (AMD EPYC).", "Together these used 25 vCPU-minutes."]}}